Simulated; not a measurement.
{"formula": "YCoZnGe2", "space_group": "Pmma", "property": "relaxed structure and formation energy", "method": {"name": "r²SCAN", "program": "dft", "known_error": "On magnetic metals in our tests, it missed measured formation enthalpies by 0.08 eV per atom and volumes by 2% on average. Its competing phases and elements may have used any of our builds. Put on one zero, their energies agreed within 0.13 meV per atom in nine of ten, but about one magnetic run in fifty ended in another state."}, "notes": ["A learned potential took the relaxation's first steps, and DFT finished it. No distortion of lower symmetry was looked for, except any that an order of spins or orbitals brings, so the crystal may be unstable against one.", "The hull is built from a list of measured and predicted phases of these elements, in the same method. Most of those were relaxed by a learned potential and then loosely by DFT, which in a few left the potential's cell as it was.", "In our tests the cohesive energies of 22 transition metals missed by 0.4 eV per atom on average, and a compound carries its elements' errors in proportion.", "The states at the Fermi level are averaged over about 0.1 eV.", "Our list of phases has no other structure of this formula, so none was compared.", "r²SCAN puts the magnetic metals Cr, Fe and Co too low in energy beside many of their compounds, so one that has been made can seem unstable, most of all where that element is among its competing phases. In our tests, the formation energies of CoSb, Co₂P, Zr₂Co, HfCo₂, FeGe, FeSi and Cr₃Si lay about 0.1 to 0.2 eV per atom above measured ones, but those of Pt's alloys with Cr or Fe (CrPt₃, FePt, FePt₃ and Fe₃Pt) lay about as far below.", "r²SCAN can give a metal moments that are too large, or that the real one lacks, and can choose the wrong order."], "structure": {"cell": {"a": 5.515, "b": 5.484, "c": 5.625}, "sites": [["Y", "2e", 0.25, 0, 0.2245], ["Co", "2b", 0, 0.5, 0], ["Zn", "2f", 0.25, 0.5, 0.3692], ["Ge", "4k", 0.25, 0.2425, 0.7452]], "relaxed_in": "r²SCAN", "before_relaxation": {"source": "a calculated one from the Alexandria database", "space_group": "Pmma", "cell": {"a": 5.499, "b": 5.539, "c": 5.662}, "sites": [["Y", "2e", 0.25, 0, 0.2252], ["Co", "2b", 0, 0.5, 0], ["Zn", "2f", 0.25, 0.5, 0.3684], ["Ge", "4k", 0.25, 0.2417, 0.7469]]}}, "values": {"formation_energy_eV_per_atom": -0.401, "energy_above_hull_meV_per_atom": 121, "cohesive_energy_eV_per_atom": 4.02, "band_gap_eV": 0.0, "states_at_fermi_level_per_eV_per_atom": 0.31, "unenhanced_sommerfeld_coefficient_mJ_per_K2_per_mol_of_atoms": 0.73, "density_g_per_cm3": 7.0, "volume_Å3_per_atom": 17.01, "magnetic_order": "antiferromagnetic", "kind_of_order_is_decided_in_this_method": true, "net_moment_μB_per_formula_unit": 0.0, "dimensions_of_bonding": 3, "is_polar": false, "nearest_neighbours_Å": {"Co–Ge": 2.44, "Co–Zn": 2.49, "Y–Zn": 2.86}, "neighbours": {"Y": "2 Zn at 2.86 Å, 8 Ge (2 at 3.01, 4 at 3.07 and 2 at 3.22 Å) and 4 Co at 3.32 Å", "Co": "4 Ge at 2.44 Å, 2 Zn at 2.49 Å, 2 Co at 2.76 Å and 4 Y at 3.32 Å", "Zn": "2 Co at 2.49 Å, 6 Ge (2 at 2.54 and 4 at 3.16 Å), 2 Y at 2.86 Å and 2 Zn at 3.13 Å", "Ge": "2 Co at 2.44 Å, 3 Zn (1 at 2.54 and 2 at 3.16 Å), 2 Ge at 2.66 and 2.82 Å and 4 Y (1 at 3.01, 2 at 3.07 and 1 at 3.22 Å)"}, "shortest_distances_of_other_pairs_Å": {"Y–Y": 3.74}, "lowest_mixture_of_other_formulas": [{"formula": "YCo2Ge2", "space_group": "I4/mmm", "share_of_atoms": 0.5, "formation_energy_eV_per_atom": -0.557, "structure_is_from": "the Materials Project"}, {"formula": "Y4Zn5Ge6", "space_group": "Cmc2_1", "share_of_atoms": 0.336, "formation_energy_eV_per_atom": -0.639, "structure_is_from": "the Materials Project"}, {"formula": "Y2Zn17", "space_group": "R-3m", "share_of_atoms": 0.098, "formation_energy_eV_per_atom": -0.283, "structure_is_from": "the Materials Project"}, {"formula": "Ge", "share_of_atoms": 0.066}], "energy_above_that_mixture_meV_per_atom": 121}, "notes_on_the_results": {"notes": ["The formation energy is relative to hcp Y (ferromagnetic in r²SCAN, unlike the real metal; the moments lower that metal by about 40 meV per Y atom), ferromagnetic fcc Co (lower in r²SCAN than its usual form), hcp Zn and diamond Ge."]}, "run_times": {"relaxation_and_ground_state": ["The learned potential PET-OMat, first guess at the structure, which DFT may not use (10 atoms): 5 s on 4 vCPUs (AMD EPYC).", "r²SCAN single point, 11 runs (10 atoms): from 13 s (200 k-points, light settings) to 60 s (200 k-points, spin-polarised, light settings) on 4 vCPUs (Intel Xeon), summing to 6.5 min.", "r²SCAN single point, 15 runs (spin-polarised): from 17 s (10 atoms, 200 k-points, light settings) to 63 s (20 atoms, 320 k-points) on 16 vCPUs (Intel Xeon), summing to 10 min.", "r²SCAN relaxation, 5 runs (spin-polarised): from 17 s (10 atoms, 250 k-points, 6 steps) to 60 s (20 atoms, 128 k-points, 7 steps) on 16 vCPUs, summing to 3.5 min.", "r²SCAN single point with band energies (20 atoms, 320 k-points, bands at 125 k-points, spin-polarised): 1.8 min on 16 vCPUs (Intel Xeon).", "Together these used 4.7 vCPU-hours."]}}